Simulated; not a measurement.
{"formula": "NiPt5Cu4", "space_group": "P4/mmm", "property": "relaxed structure and formation energy", "method": {"name": "r²SCAN", "program": "our DFT code", "known_error": "On magnetic metals in our tests, it missed measured formation enthalpies by 0.08 eV per atom and volumes by 2% on average. Its competing phases and elements may have used any of our builds. Put on one zero, their energies agreed within 0.13 meV per atom in nine of ten, but about one magnetic run in fifty ended in another state."}, "notes": ["A learned potential took the relaxation's first steps, and DFT finished it. No distortion of lower symmetry was looked for, except any that an order of spins or orbitals brings, so the crystal may be unstable against one.", "The values with spin–orbit coupling rest on a further run, with no atom moved and the spins started along c. All the others leave it out. In our tests on six compounds, our DFT code and VASP differed by 0.01 eV per atom on average in the coupling's effect on the formation energy.", "The hull is built from a list of measured and predicted phases of these elements, in the same method. Most of those were relaxed by a learned potential and then loosely by DFT, which in a few left the potential's cell as it was.", "In our tests the cohesive energies of 22 transition metals missed by 0.4 eV per atom on average, and a compound carries its elements' errors in proportion.", "The states at the Fermi level are averaged over about 0.1 eV.", "A label such as Pt1 counts that element's sites, in the structure's order.", "The formation energy is relative to ferromagnetic fcc Ni, fcc Pt and fcc Cu.", "Our list of phases has no other structure of this formula, so none was compared.", "r²SCAN can give a metal moments that are too large, or that the real one lacks, and can choose the wrong order."], "structure": {"cell": {"a": 2.744, "c": 17.811}, "sites": [["Ni", "1a", 0, 0, 0], ["Pt", "1d", 0.5, 0.5, 0.5], ["Pt", "2h", 0.5, 0.5, 0.0971], ["Pt", "2h", 0.5, 0.5, 0.2991], ["Cu", "2g", 0, 0, 0.1989], ["Cu", "2g", 0, 0, 0.3996]], "relaxed_in": "r²SCAN", "before_relaxation": {"source": "a calculated one from the Alexandria database", "space_group": "P4/mmm", "cell": {"a": 2.753, "c": 18.266}, "sites": [["Ni", "1a", 0, 0, 0], ["Pt", "1d", 0.5, 0.5, 0.5], ["Pt", "2h", 0.5, 0.5, 0.0971], ["Pt", "2h", 0.5, 0.5, 0.2992], ["Cu", "2g", 0, 0, 0.1989], ["Cu", "2g", 0, 0, 0.3997]]}}, "values": {"formation_energy_eV_per_atom": -0.154, "energy_above_hull_meV_per_atom": 19, "cohesive_energy_eV_per_atom": 5.02, "band_gap_eV": 0.0, "states_at_fermi_level_per_eV_per_atom": 0.68, "unenhanced_sommerfeld_coefficient_mJ_per_K2_per_mol_of_atoms": 1.6, "density_g_per_cm3": 15.95, "volume_Å3_per_atom": 13.41, "magnetic_order": "ferromagnetic", "kind_of_order_is_decided_in_this_method": true, "net_moment_μB_per_formula_unit": 1.83, "formation_energy_with_spin_orbit_eV_per_atom": -0.141, "band_gap_with_spin_orbit_eV": 0.0, "states_at_fermi_level_with_spin_orbit_per_eV_per_atom": 0.75, "dimensions_of_bonding": 3, "is_polar": false, "nearest_neighbours_Å": {"Ni–Pt": 2.6, "Pt–Cu": 2.64}, "neighbours": {"Ni": "8 Pt at 2.60 Å and 4 Ni at 2.74 Å [cuboctahedron]", "Pt1": "8 Cu at 2.64 Å and 4 Pt at 2.74 Å [cuboctahedron]", "Pt2": "4 Ni at 2.60 Å, 4 Cu at 2.66 Å and 4 Pt at 2.74 Å [cuboctahedron]", "Pt3": "8 Cu at 2.64 Å and 4 Pt at 2.74 Å [cuboctahedron]", "Cu1": "8 Pt (4 at 2.64 and 4 at 2.66 Å) and 4 Cu at 2.74 Å [cuboctahedron]", "Cu2": "8 Pt at 2.64 Å and 4 Cu at 2.74 Å [cuboctahedron]"}, "shortest_distances_of_other_pairs_Å": {"Ni–Cu": 3.54}, "lowest_mixture_of_other_formulas": [{"formula": "PtCu", "space_group": "R-3m", "share_of_atoms": 0.8, "formation_energy_eV_per_atom": -0.184, "structure_is_from": "the Materials Project"}, {"formula": "NiPt", "space_group": "P4/mmm", "share_of_atoms": 0.2, "formation_energy_eV_per_atom": -0.132, "structure_is_from": "the Materials Project"}], "energy_above_that_mixture_meV_per_atom": 19}, "run_times": {"relaxation_and_ground_state": ["The learned potential PET-OMat, first guess at the structure, which DFT may not use (10 atoms): 9 s on 4 vCPUs (Intel Xeon).", "Our DFT code, r²SCAN single point, 10 runs: from 14 s (10 atoms, 72 k-points, spin-polarised) to 56 s (10 atoms, 676 k-points, spin-polarised) on 4 vCPUs (Intel Xeon), summing to 5.5 min.", "Our DFT code, r²SCAN single point, 7 runs (spin-polarised): from 10 s (20 atoms, 162 k-points, light settings) to 4.6 min (40 atoms, 100 k-points, light settings) on 16 vCPUs, summing to 10 min.", "Our DFT code, r²SCAN relaxation, 3 runs (spin-polarised): from 16 s (10 atoms, 676 k-points, 4 steps) to 94 s (20 atoms, 338 k-points, 5 steps) on 16 vCPUs, summing to 2.2 min.", "Our DFT code, r²SCAN single point with band energies (10 atoms, 676 k-points, bands at 198 k-points, spin-polarised): 28 s on 16 vCPUs (AMD EPYC).", "Our DFT code, r²SCAN single point with density of states (10 atoms, 162 k-points, 1,296-point k-mesh for the density of states, spin-polarised): 22 s on 16 vCPUs (Intel Xeon).", "Our DFT code, r²SCAN+SOC single point with density of states (10 atoms, 162 k-points, 1,296-point k-mesh for the density of states): 67 s on 16 vCPUs (Intel Xeon).", "Together these used 4.2 vCPU-hours."]}}